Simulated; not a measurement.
{"formula": "HfVO4F", "space_group": "C2/m", "property": "relaxed structure and formation energy", "method": {"name": "r²SCAN", "program": "dft", "known_error": "On oxides and halides in our tests, it missed measured formation enthalpies by 0.07 eV per atom and volumes by 1% on average. Its competing phases and elements may have used any of our builds. Put on one zero, their energies agreed within 0.13 meV per atom in nine of ten, but about one magnetic run in fifty ended in another state."}, "notes": ["A learned potential took the relaxation's first steps, and DFT finished it. No distortion of lower symmetry was looked for, except any that an order of spins or orbitals brings, so the crystal may be unstable against one.", "The values with spin–orbit coupling rest on a further run, with no atom moved. All the others leave it out.", "The hull is built from a list of measured and predicted phases of these elements, in the same method. Most of those were relaxed by a learned potential and then loosely by DFT, which in a few left the potential's cell as it was.", "In our tests the cohesive energies of 22 transition metals missed by 0.4 eV per atom on average, and a compound carries its elements' errors in proportion.", "A label such as O1 counts that element's sites, in the structure's order.", "The formation energy is relative to hcp Hf, bcc V, O₂ molecules and F₂ molecules.", "Our list of phases has no other structure of this formula, so none was compared.", "In our tests on thirteen oxides of pentavalent V, the gap in r²SCAN was from 13% narrower than the measured one to 30% wider, and more often wider."], "values": {"formation_energy_eV_per_atom": -3.208, "energy_above_hull_meV_per_atom": 10, "cohesive_energy_eV_per_atom": 6.53, "band_gap_eV": 3.15, "gap_is_direct": false, "least_direct_gap_eV": 3.3, "density_g_per_cm3": 5.58, "volume_Å3_per_atom": 13.28, "magnetic_order": "none", "formation_energy_with_spin_orbit_eV_per_atom": -3.205, "band_gap_with_spin_orbit_eV": 3.15, "least_direct_gap_with_spin_orbit_eV": 3.3, "dimensions_of_bonding": 3, "is_polar": false, "nearest_neighbours_Å": {"V–O": 1.66, "Hf–O": 2.07, "Hf–F": 2.08}, "neighbours": {"Hf": "6 O at 2.07 to 2.37 Å and 2 F at 2.08 and 2.24 Å", "V": "4 O (1 at 1.66, 1 at 1.67 and 2 at 1.74 Å) [VO₄ tetrahedron, angles 96 to 114°]", "O1": "1 V at 1.66 Å and 1 Hf at 2.12 Å (V–O–Hf 160°)", "O2": "1 V at 1.67 Å and 1 Hf at 2.07 Å (V–O–Hf 169°)", "O3": "1 V at 1.74 Å and 2 Hf at 2.10 and 2.37 Å", "F": "2 Hf at 2.08 and 2.24 Å (115° apart)"}, "shortest_distances_of_other_pairs_Å": {"Hf–V": 3.14, "Hf–Hf": 3.65, "V–V": 3.89}, "lowest_mixture_of_other_formulas": [{"formula": "HfV2O7", "space_group": "Pa-3", "share_of_atoms": 0.714, "formation_energy_eV_per_atom": -2.916, "structure_is_from": "the Materials Project"}, {"formula": "HfF4", "space_group": "P4_2/m", "share_of_atoms": 0.179, "formation_energy_eV_per_atom": -4.076, "structure_is_by_analogy": true}, {"formula": "HfO2", "space_group": "P2_1/c", "share_of_atoms": 0.107, "formation_energy_eV_per_atom": -3.802, "structure_is_from": "the Materials Project"}], "energy_above_that_mixture_meV_per_atom": 10}, "structure": {"cell": {"a": 8.967, "b": 6.745, "c": 6.49, "beta": 108.62}, "sites": [["Hf", "4i", 0.2147, 0, 0.1036], ["V", "4i", 0.3473, 0, 0.7097], ["O", "4i", 0.2523, 0, 0.4434], ["O", "4i", 0.4573, 0, 0.2341], ["O", "8j", 0.2071, 0.3079, 0.1509], ["F", "4i", 0.0158, 0, 0.8301]], "relaxed_in": "r²SCAN", "before_relaxation": {"source": "a calculated one from the Alexandria database", "space_group": "C2/m", "cell": {"a": 9.065, "b": 6.805, "c": 6.573, "beta": 108.84}, "sites": [["Hf", "4i", 0.2147, 0, 0.1043], ["V", "4i", 0.3471, 0, 0.7093], ["O", "4i", 0.2514, 0, 0.44], ["O", "4i", 0.4552, 0, 0.2315], ["O", "8j", 0.2079, 0.3066, 0.1505], ["F", "4i", 0.0172, 0, 0.8322]]}}, "notes_on_the_results": {"notes": ["Through its 6 O and 2 F, Hf shares edges with 3 Hf and 1 V, and corners with 4 V. Through its 4 O, V shares an edge with 1 Hf, and corners with 4 Hf.", "The HfF₄ in the mixture lies 6 meV per atom below a measured form, which is in space group C2/c (COD 1539700).", "No moments survive from a start with parallel spins.", "The band gap is indirect, from a point near k = (0, 0.22, 0) to the zone-boundary point k = (0, 0, 0.5). The least direct gap lies at a point near k = (0.03, 0, −0.33). Here k is in the reciprocal axes of the conventional cell."]}, "run_times": {"relaxation_and_ground_state": ["The learned potential PET-OMat, first guess at the structure, which DFT may not use (14 atoms): 15 s on 4 vCPUs (AMD EPYC).", "r²SCAN single point, 2 runs (14 atoms): 9 s (45 k-points) and 15 s (48 k-points, spin-polarised) on 4 vCPUs (AMD EPYC).", "r²SCAN single point (14 atoms, 243 k-points): 8 s on 16 vCPUs (AMD EPYC).", "r²SCAN relaxation (14 atoms, 48 k-points, 7 steps): 16 s on 4 vCPUs (AMD EPYC).", "r²SCAN single point with band energies (14 atoms, 48 k-points, bands at 106 k-points): 9 s on 16 vCPUs (AMD EPYC).", "r²SCAN single point with band energies, 2 runs (14 atoms, 48 k-points): 13 s (bands at 45 k-points) and 14 s (bands at 30 k-points) on 4 vCPUs (AMD EPYC).", "r²SCAN+SOC single point with band energies (14 atoms, 45 k-points, bands at 12 k-points): 11 s on 16 vCPUs (AMD EPYC).", "Together these used 13 vCPU-minutes."]}}